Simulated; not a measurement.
{"material": "EuSi₂ on AlP(001)", "family": "semiconductors under one contact", "design": {"semiconductor": "AlP", "face": "(001)", "contact": "EuSi2"}, "method": "Our DFT code. The contact is strained by up to 7% to fit the semiconductor's face, in up to eight orientations. For each, the learned potential PET-MAD searches where the two crystals end and how their outer atoms lie. Cells are ranked by its interface energy plus its energy for straining 1 nm of the contact. The lowest four, of those within 0.4 J/m² of the lowest, are relaxed in r²SCAN with PAW at 480 eV. Each alternates semiconductor and contact, with no vacuum and two interfaces, which are searched separately. Unless the face is polar, its barrier is the mean of the two. The electrostatic potential in the semiconductor's middle places the bulk's HSE06 band edges against r²SCAN's Fermi level, and the result is the mean over the cells. A cell's k-mesh is shifted to leave out the zone's centre and its other high-symmetry points, so that r²SCAN's narrow gap holds the Fermi level back less. VASP supplied the edges' small steps from the k-mesh to the true extrema, and the valence edge's rise by spin–orbit coupling.", "check_against_measurements": {"summary": "The calculated electron barriers were compared with 84 published values, for cleanly laid metals and a few silicides on 16 semiconductors, and their difference between two semiconductors under one contact was 0.42 eV off (root mean square), or 0.38 eV without two partly finished cases. Diamond, SiC, GaN and ZnO were then set aside, as their barriers had been 0.6 to 1.2 eV off in separate checks of changing the contact, and on the other eleven it was 0.30 eV off, against 0.58 eV for predicting none, with barriers that were 0.16 eV too low on average, and nearly 0.4 eV on ZnS, ZnTe and CdTe. The difference between two contacts on one III–V crystal was worse than predicting none, and so was that between two nitrides or other such compounds on Si or Ge. On Ge, counting a later comparison, six of the seven contacts that were calculated under 0.35 eV measure 0.49 to 0.60. The ordered alloys, InAs, GaSb, AlSb, AlP, BP, BAs, BeTe, CdSe, the polar faces of CdS, compound contacts on any of these but Si and Ge, hole barriers, interface energies and the effect of changing the face are unchecked.", "properties": {"electron barrier": {"bar": "missed, with an error in a change of 0.42 eV, against a bar of 0.40 and 1.50 for predicting no change, once two partly finished cases are counted", "least_change_taken_as_resolved": "0.45 eV"}}, "failed": {"a barrier's change between two contacts on one III–V crystal": "an error in a change of 0.22 eV, against a bar of 0.40 and 0.17 for predicting no change", "a barrier's change between two nitrides or other such compounds on Si or Ge": "an error in a change of 0.36 eV, against a bar of 0.40 and 0.26 for predicting no change"}}, "no_result": "1 of its 1 cells gave no result, as their electrons didn't reach self-consistency, their distances or energies were impossible, or their runs were lost.", "run_times": ["structure search with the learned potential PET-MAD (153 atoms): 511 s on 16 vCPUs (AMD EPYC).", "r²SCAN relaxation in our DFT code (153 atoms): 551 s on 16 vCPUs (AMD EPYC).", "a step, with no result as it stopped with an error, 2 runs: 4 to 7 s each on 16 vCPUs (AMD EPYC, Intel Xeon)."]}